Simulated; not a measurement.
{"formula": "Au8SnSb2", "space_group": "P-1", "property": "Mössbauer parameters", "of": {"nucleus": "197Au"}, "method": {"name": "r²SCAN", "program": "dft", "known_error": "Those of linear gold(I) were 11 to 38% too small, and those of square-planar gold(III) up to 1.9 mm/s off, most of all where the measured one is near zero."}, "notes": ["Spin–orbit coupling is left out, which can move the gradients at and beside Au, Sn and Sb. In our tests it moved some heavy elements' by next to nothing, and Bi's in Bi₂Se₃ by over half.", "Where the asymmetry is near 1, the signs and Vzz's axis say little."], "structure": {"cell": {"a": 3.985, "b": 6.684, "c": 9.178, "alpha": 108.6, "beta": 96.99, "gamma": 88.36}, "sites": [["Au", "2i", 0.1803, 0.076, 0.7336], ["Au", "2i", 0.2794, 0.6398, 0.0839], ["Au", "2i", 0.3648, 0.1792, 0.4461], ["Au", "2i", 0.4522, 0.7212, 0.8166], ["Sn", "1a", 0, 0, 0], ["Sb", "2i", 0.1121, 0.5955, 0.3567]], "relaxed_in": "r²SCAN", "starting_structure": "a calculated one from the Alexandria database"}, "values": {"sites": {"Au1": {"isomer_shift_mm_per_s": null, "quadrupole_splitting_mm_per_s": -1.47, "Vzz_1e21_V_per_m2": -13.6, "asymmetry": 0.36, "Vzz_axis": "at 32° to its shortest bond (to Sb)"}, "Au2": {"isomer_shift_mm_per_s": null, "quadrupole_splitting_mm_per_s": 1.36, "Vzz_1e21_V_per_m2": 11.3, "asymmetry": 0.95, "Vzz_axis": "towards a neighbouring Au"}, "Au3": {"isomer_shift_mm_per_s": null, "quadrupole_splitting_mm_per_s": -0.76, "Vzz_1e21_V_per_m2": -6.89, "asymmetry": 0.52, "Vzz_axis": "at 81° to its shortest bond (to Sb)"}, "Au4": {"isomer_shift_mm_per_s": null, "quadrupole_splitting_mm_per_s": 2.07, "Vzz_1e21_V_per_m2": 17.6, "asymmetry": 0.83, "Vzz_axis": "towards a neighbouring Sn"}}}, "ground_state": {"method": "r²SCAN", "program": "dft", "energy_above_hull_meV_per_atom": 76, "magnetic_order": "none"}, "notes_on_the_results": {"notes": ["The parameters are for atoms at rest. Velocities are for the γ ray of 77.3 keV. The splitting has the sign of eQVzz, for the ground level's tabulated quadrupole moment Q of +547 mb (Stone, IAEA, INDC(NDS)-0833, 2021). A site's number counts its element's sites in the structure's order.", "At Au1 the isomer shift comes out as +1.83 mm/s.", "At Au2 the isomer shift comes out as +1.27 mm/s.", "At Au3 the isomer shift comes out as +2.00 mm/s.", "At Au4 the isomer shift comes out as +2.45 mm/s.", "By Löwdin's projections in the DFT code, Au1's d orbitals hold 9.70 electrons, and dxy + dx²−y² − (dxz + dyz)/2 − dz² is +0.03, with z along the axis of Vzz; Au2's d orbitals hold 9.72 electrons, and dxy + dx²−y² − (dxz + dyz)/2 − dz² is −0.07, with z along the axis of Vzz; Au4's d orbitals hold 9.69 electrons, and dxy + dx²−y² − (dxz + dyz)/2 − dz² is +0.01, with z along the axis of Vzz. These counts move charge from anions to cations, so they compare only between sites with like neighbours, and to about 0.03 electron. A positive imbalance makes Vzz more positive, but uneven p orbitals, which aren't counted, often outweigh it.", "The isomer shift is against a source in Pt, from the density at the nucleus by a straight line that is fitted to the measured shifts of 12 sites. It misses those by nearly a fifth of their range, so the shift isn't given as a value."]}, "run_times": {"this_property": ["r²SCAN single point with electric field gradients (11 atoms, 864 k-points): 2.0 min on 16 vCPUs (Intel Xeon).", "r²SCAN single point with electric field gradients on a coarser k-mesh as a check (11 atoms, 420 k-points): 34 s on 16 vCPUs (Intel Xeon).", "r²SCAN single point (11 atoms, 420 k-points): 42 s on 16 vCPUs (Intel Xeon).", "Together these used 52 vCPU-minutes."]}}